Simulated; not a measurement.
{"formula": "TiGeSi", "space_group": "Fdd2", "property": "orbital make-up of the electronic states", "method": {"name": "r²SCAN, with Löwdin's projections of the states", "program": "our DFT code", "known_error": "In our tests on 61 crystals, our DFT code and VASP agreed within 0.05 eV on a centre and 1 point on a share nine times in ten, but another choice of orbitals often changes a share by 10 to 60% of itself, and typically moves a centre by 0.1 eV, or by 0.3 for an early metal's d and 0.7 for a metal's p."}, "notes": ["Our DFT code projects the states on free atoms' orbitals, made orthogonal by Löwdin's method, and our own script averages over energy, so counts and shares are approximate.", "A shell's centre is the mean energy of the middle 80% of its filled states, over all its element's atoms, and its marks are the means around their 10% and 90% points. Its count includes its share of the bonds, so a formally empty shell has one too.", "Energies are from the Fermi level, and states are counted down to −17 eV. A shell may have gaps between its marks, so its centre is a mean and needn't be a level. Weight in a distant band can pull a mark far out, and the centre too.", "Densities of states are of both spins, and are converged to about 5%, except beside narrow peaks and in dips. Those at the Fermi level are averaged over about 0.1 eV, so beside a steep edge they take in its tail.", "The rest of the states lies in shells that aren't named, such as most elements' outer s, or in no orbital, as between the atoms. Most metals' empty p shells aren't projected on, so their neighbours' counts and shares take in part of that weight."], "structure": {"cell": {"a": 4.905, "b": 8.64, "c": 8.43}, "sites": [["Ti", "8a", 0, 0, 0], ["Ge", "8a", 0, 0, 0.337], ["Si", "8a", 0, 0, 0.6669]], "relaxed_in": "r²SCAN", "starting_structure": "a calculated one from the Alexandria database"}, "values": {"filled_shells": {"Ti 3d": {"electrons_per_atom": 3.1, "centre_eV": -1.82, "lower_mark_eV": -5.9, "upper_mark_eV": -0.4}, "Ge 4s": {"electrons_per_atom": 1.4, "centre_eV": -8.66, "lower_mark_eV": -12.0, "upper_mark_eV": -3.3}, "Ge 4p": {"electrons_per_atom": 2.8, "centre_eV": -3.95, "lower_mark_eV": -9.2, "upper_mark_eV": -1.1}, "Si 3p": {"electrons_per_atom": 2.7, "centre_eV": -3.85, "lower_mark_eV": -9.5, "upper_mark_eV": -1.1}}, "states_at_the_fermi_level_per_eV_per_atom": 0.36, "mean_states_per_eV_per_atom_in_ranges_from_the_fermi_level": {"−1.5 to 0 eV": 0.6, "−0.3 to 0 eV": 0.4, "0 to 0.3 eV": 0.29, "0 to 1.5 eV": 0.42}, "shares_at_the_fermi_level_percent": {"Ti 3d": 70, "Ge 4p": 12, "Si 3p": 12, "Ge 4s": 1, "the rest": 5}, "states_at_the_fermi_level_per_eV_per_atom_of_its_element": {"Ti 3d": 0.75, "Ge 4s": 0.014, "Ge 4p": 0.13, "Si 3p": 0.13}}, "ground_state": {"method": "r²SCAN", "program": "our DFT code", "energy_above_hull_meV_per_atom": 97, "magnetic_order": "none"}, "notes_on_the_results": {"notes": ["Within 1.5 eV of the Fermi level the density of states, per eV and atom and averaged over about 0.1 eV, is highest (0.83) at −1.10 eV. Within 1.5 eV of the Fermi level it is lowest (0.21) at +0.40 eV.", "The remaining notes are on the crystal's structure and ground state.", "Another structure of this formula, one from Alexandria in space group Cmcm, lies 42 meV per atom below the crystal."]}, "run_times": {"this_property": ["Our DFT code, r²SCAN single point with density of states (6 atoms, 9×9×9 k-mesh, 17×17×17 k-mesh for the density of states): 26 s on 16 vCPUs (AMD EPYC)."]}}